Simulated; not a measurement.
{"formula": "MgIn2Te2Se2", "space_group": "C2", "property": "spin–orbit splittings at the band edges", "method": {"name": "r²SCAN with spin–orbit coupling", "program": "dft", "known_error": "In our tests on 11 semiconductors with no atom heavier than tellurium, r²SCAN's split-off energies were typically 5% under the measured ones (in Carrier and Wei, arXiv:cond-mat/0403409), while its gaps are usually too narrow, and its spin splittings have had only one test against measurement (Sakano et al., arXiv:1205.3005)."}, "notes": ["The bands, and so the gap, were made self-consistent with spin–orbit coupling, with no atom moved.", "The remaining notes are on the crystal's structure and ground state.", "The gap in r²SCAN+rVV10 is typically 20 to 30% too narrow, by our tests.", "With spin–orbit coupling a gap in r²SCAN+rVV10 is usually too narrow, so it needn't be nearer the real one than the gap without."], "structure": {"cell": {"a": 8.548, "b": 11.88, "c": 6.066, "beta": 133.76}, "sites": [["Mg", "2a", 0, 0, 0], ["In", "2a", 0, 0.5098, 0], ["In", "2b", 0, 0.2686, 0.5], ["Te", "4c", 0.225, 0.6492, 0.5089], ["Se", "4c", 0.2443, 0.8795, 0.9829]], "relaxed_in": "r²SCAN+rVV10", "starting_structure": "a calculated one, made by putting other elements into a structure from the Materials Project or the Crystallography Open Database and relaxing it with the learned potential PET-OMat"}, "values": {"r²SCAN_gap_without_the_coupling_eV": 1.58, "r²SCAN_gap_with_the_coupling_eV": 1.44, "valence_top_at": "Γ", "conduction_bottom_at": "Γ", "valence_split_off_energy_eV": 0.61, "valence_spin_splitting_meV": 0, "valence_spin_splitting_coefficient_α_eV_Å": 0.15, "conduction_spin_splitting_meV": 0, "conduction_spin_splitting_coefficient_α_eV_Å": 0.14}, "ground_state": {"method": "r²SCAN+rVV10", "program": "dft", "energy_above_hull_meV_per_atom": 41, "magnetic_order": "none"}, "notes_on_the_results": {"notes": ["Without the coupling, the valence edge at Γ has three levels within 264 meV. With it, the second pair of levels there lies 203 meV lower than the first, and the third 740 meV lower. That fits one threefold level which the crystal field has split, with a split-off energy of 607 meV, though the levels' orbitals weren't examined.", "Without the coupling, the conduction edge isn't a threefold level that lies clear of the other bands, so it gets no split-off energy.", "Spins at the valence edge: the band's two branches lie within 1 meV of each other. Near Γ they part by 2αk, with a linear coefficient α of 0.15 eV Å roughly along [1 0 0], 0.05 along [0 1 0], and next to nothing at right angles to both. The spins mix Rashba's pattern with a radial one. Their component along any one axis makes up at most 85% of their squared length, with each direction of k weighted by its splitting squared. Rashba's pattern makes up 30% of the spins' squared length, with the same weights.", "Spins at the conduction edge: the band's two branches lie within 1 meV of each other. Near Γ they part by 2αk, with a linear coefficient α of 0.14 eV Å roughly along [1 0 1] and 0.05 across it. The spins point towards the point or away from it, in a radial pattern, one way where k lies roughly along [3 0 2] and the other way where it lies across that. Their component along any one axis makes up at most 83% of their squared length, with each direction of k weighted by its splitting squared. Rashba's pattern makes up 7% of the spins' squared length, with the same weights."]}, "run_times": {"this_property": ["r²SCAN single point, 2 runs (7 atoms): 12 s (45 k-points) and 28 s (200 k-points) on 4 vCPUs (AMD EPYC).", "r²SCAN single point with band energies, 2 runs (7 atoms, 45 k-points): 16 s (bands at 20 k-points) and 34 s (bands at 109 k-points) on 4 vCPUs (AMD EPYC).", "r²SCAN+SOC single point with band energies (7 atoms, 45 k-points, with a search for the band edges over many further k-points): 35 s on 16 vCPUs (AMD EPYC).", "Together these used 15 vCPU-minutes."]}}